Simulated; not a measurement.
{"formula": "Sr2SiO4", "space_group": "Fddd", "property": "surface energy and band edges", "of": {"face": "(0 0 1)", "termination": "2 O, with Sr2Si at 0.87 Å beneath it as cut"}, "method": {"name": "r²SCAN on a slab, with HSE06 for the band edges that are marked so", "program": "dft", "known_error": "In our tests on ten faces, ionisation energies were on average 0.4 eV off in HSE06 and 0.8 in r²SCAN, and up to 1.1 and 1.7 too low (MgO), and seven faces' affinities 0.3 and 0.4 eV off on average, and up to 0.9 and 1.2; the surface energy is untested."}, "notes": ["The band edges are the crystal's own, and leave out the face's states in the gap.", "The cut breaks 12.3 Sr–O (2.48 Å) bonds per nm², for the two new faces together.", "The slab is bare and stoichiometric. A learned potential (PET-OMat) chose its cut and starting positions, from which r²SCAN relaxed it, with its middle held. A reconstruction may have been missed.", "The remaining notes are on the crystal's structure and ground state.", "The gap in r²SCAN is typically 20 to 30% too narrow, by our tests."], "caution": "The crystal's structure or ground state is in some doubt; see the notes after the results.", "structure": {"origin_choice": 2, "cell": {"a": 6.404, "b": 10.188, "c": 12.957}, "sites": [["Sr", "16f", 0.125, 0.4396, 0.125], ["Si", "8a", 0.125, 0.125, 0.125], ["O", "32h", 0.026, 0.2762, 0.4422]], "relaxed_in": "r²SCAN", "starting_structure": "a calculated one from the Open Quantum Materials Database", "slab": {"atoms": 42, "thickness_A": 19.4, "surface_cell": {"a": 6.02, "b": 6.02, "gamma": 115.7}}}, "values": {"surface_energy_J_per_m2": 0.81, "ionisation_energy_eV": 6.37, "electron_affinity_eV": 1.71, "ionisation_energy_hse06_eV": 7.13, "electron_affinity_hse06_eV": 1.46, "gap_at_face_eV": 4.14, "filled_surface_states_above_valence_top_eV": 0.35, "empty_surface_states_below_conduction_bottom_eV": 0.16, "tensile_surface_stress_averaged_over_directions_N_per_m": 0.8, "outer_atoms_move_out_from_slab_middle_A": {"O": -0.11}}, "ground_state": {"method": "r²SCAN", "program": "dft", "energy_above_hull_meV_per_atom": 53, "magnetic_order": "none"}, "notes_on_the_results": {"notes": ["The remaining notes are on the crystal's structure and ground state.", "The crystal lies 53 meV per atom above another structure of this formula, one from the Materials Project in space group P2_1/c."]}, "run_times": {"this_property": ["The learned potential PET-OMat, first guess at the structure, which DFT may not use (14 atoms): 11 s on 4 vCPUs (AMD EPYC).", "The learned potential PET-OMat, screening and relaxations of candidate slabs, 3 runs (at most 128 atoms): from 61 s (1 face) to 14 min (14 faces) on 16 vCPUs (AMD EPYC), summing to 16 min.", "r²SCAN relaxation in a fixed cell, 6 runs (cell with vacuum): from 8 s (28 atoms, 9 k-points, 4 steps) to 32 s (56 atoms, 9 k-points, 5 steps) on 16 vCPUs (AMD EPYC), summing to 2.0 min.", "r²SCAN single point, 5 runs (cell with vacuum): from 16 s (42 atoms, 16 k-points) to 25 s (70 atoms, 12 k-points) on 16 vCPUs (AMD EPYC), summing to 97 s.", "r²SCAN single point, 7 runs: from 9 s (14 atoms, 4×4×4 k-mesh) to 34 s (42 atoms, 4 k-points, cell with vacuum) on 4 vCPUs (AMD EPYC), summing to 2.2 min.", "r²SCAN single point with band energies, 3 runs (cell with vacuum): from 29 s (42 atoms, 16 k-points, bands at 20 k-points) to 54 s (70 atoms, 12 k-points, bands at 16 k-points) on 16 vCPUs (AMD EPYC), summing to 2.0 min.", "r²SCAN single point with band energies, 2 runs (14 atoms, bands at 1 k-point): 6 s (3×3×3 k-mesh) and 6 s (32 k-points) on 4 vCPUs (AMD EPYC).", "HSE06 single point with band energies (14 atoms, 3×3×3 k-mesh, bands at 1 k-point): 7 s on 16 vCPUs (AMD EPYC).", "HSE06 single point, 3 runs (4 k-points, cell with vacuum): from 19 s (28 atoms) to 30 s (42 atoms) on 16 vCPUs (AMD EPYC), summing to 75 s.", "Together these used 6.3 vCPU-hours.", "These runs were for 3 cuts of its faces together."]}}